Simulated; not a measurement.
{"formula": "Li3CeS3", "space_group": "R-3", "property": "band gap", "method": {"name": "HSE06, without phonons or spin–orbit coupling", "program": "dft", "known_error": "We have no test on such magnets, and in our tests on 44 magnetic insulators of 3d metals HSE06 missed the measured gap by 0.7 eV on average."}, "notes": ["The least direct gap is taken within one spin.", "Coordinates of k are in the reciprocal axes of the conventional cell.", "The remaining notes are on the crystal's structure and ground state.", "r²SCAN leaves the 4f electron of trivalent Ce at the Fermi level, which can make an insulator a metal. A partly filled 4f shell has several states in r²SCAN, and a calculation can end in one that is up to 0.1 eV per atom above the lowest.", "r²SCAN can choose the wrong magnetic order, or give one to a crystal that really has none."], "caution": "The crystal's structure or ground state is in some doubt; see the notes after the results.", "structure": {"cell": {"a": 7.117, "c": 19.941}, "sites": [["Li", "18f", 0.0102, 0.3076, 0.1234], ["Ce", "6c", 0, 0, 0.3335], ["S", "18f", 0.0038, 0.3625, 0.9136]], "relaxed_in": "r²SCAN", "starting_structure": "a calculated one from the Alexandria database"}, "values": {"band_gap_eV": 3.44, "gap_type": "indirect", "valence_top_at": "zone-boundary point k = (0, 0, 1.5)", "conduction_bottom_at": "zone-boundary point k = (0.5, 0, 0.5)", "least_direct_gap_eV": 3.47, "least_direct_gap_at": "zone-boundary point k = (0.5, 0, 0.5)"}, "ground_state": {"method": "r²SCAN", "program": "dft", "energy_above_hull_meV_per_atom": 29, "band_gap_eV": 0.94, "magnetic_order": "ferromagnetic", "kind_of_order_is_decided_in_this_method": false}, "notes_on_the_results": {"notes": ["Both edges belong to the majority spin.", "The remaining notes are on the crystal's structure and ground state.", "The magnetic order is undecided, since the lowest states are too close to rank with confidence."]}, "run_times": {"this_property": ["HSE06 single point with band energies, with its SCF unconverged (14 atoms, 3×3×3 k-mesh, bands at 5 k-points, spin-polarised): 28 s on 16 vCPUs (Intel Xeon).", "HSE06 single point with band energies (14 atoms, 3×3×3 k-mesh, bands at 5 k-points, spin-polarised): 3.5 min on 16 vCPUs (Intel Xeon).", "Together these used 63 vCPU-minutes."]}}